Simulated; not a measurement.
{"material": "Cmcm ZrSi(111) on I4/mmm MoSi₂(101)", "family": "joints between two conductors", "design": {"substrate": "MoSi2", "film": "ZrSi", "fit": 1}, "method": "One abrupt interface between two stoichiometric slabs in vacuum, at 0 K, with the film strained to the substrate. Indices are on the axes of each space group's standard setting. Each crystal was relaxed beforehand in r²SCAN+rVV10 in VASP. The learned potential PET-MAD ranked its faces and endings, and with D3 chose the arrangement, and but for magnetic metals and some other magnets set the film's thinning and inner displacements and each slab's far face, which DFT holds as they are. r²SCAN+rVV10 in our DFT code (PAW, 480 eV, dipole correction) relaxed up to 6 Å on each side of the interface, and the same atoms of each slab alone, for up to three pairs of endings. The values are those of the pair with the highest work of separation less the cost of its two cuts, which is the potential's less what the bare slabs gain in DFT.", "check_against_measurements": {"summary": "The works were compared with published values for 30 pairs. The 6 pairs of solid elements, whose values rest on estimated surface energies, were 0.27 J/m² off (root mean square), but the 24 of a metal on a carbide, nitride or boride, mostly measured as liquid drops and then raised by 28% (the median by which the solid metals' calculated surface energies exceed their liquids' measured surface tensions), were 1.3 J/m² too high on average, and their differences hardly beat predicting none (1.15 against 1.26 J/m²). The work functions of 41 faces, nearly all of elements, were 0.31 eV off, and 0.11 eV too low on average. Works between other compounds, and the distance, are unchecked. About a fifth of the library was added after this comparison: most of its magnets, ordered alloys and semimetals, every crystal of over 24 atoms, and those with Pr, Nd or a noble gas.", "properties": {"work of separation": {"bar": "missed, with an error in a change of 1.18 J/m², against a bar of 0.45 and 1.44 for predicting no change", "least_change_taken_as_resolved": "1.45 J/m²"}, "contact potential": {"bar": "missed, with an error in a change of 0.41 eV, against a bar of 0.30 and 0.82 for predicting no change", "least_change_taken_as_resolved": "0.45 eV"}}}, "warnings": ["Nothing tests how far the two crystals would react in time, or whether this interface could be grown. Other faces, endings or oxygen contents can give very different values."], "substrate": {"formula": "MoSi2", "space_group": "I4/mmm", "lattice_lengths_A": [3.198, 3.198, 7.817], "face": "(101)", "cells_in_the_ending": 1, "outer_planes_before_relaxing": "Si, Mo at 1.0 Å, Si at 2.0 Å, Si at 3.0 Å", "on_the_relaxed_bare_face": "each element's outermost atom lies at a depth of 0.0 Å for Si and 0.9 Å for Mo", "bare_work_function_eV": 5.12}, "film": {"formula": "ZrSi", "space_group": "Cmcm", "lattice_lengths_A": [3.763, 9.933, 3.751], "face": "(111)", "cells_in_the_ending": 1, "outer_planes_before_relaxing": "ZrSi, ZrSi at 0.8 Å, ZrSi at 2.7 Å", "on_the_relaxed_bare_face": "each element's outermost atom lies at a depth of 0.0 Å for Si and 0.4 Å for Zr", "note": "The lattice lengths are the unstrained crystal's, and the bare levels the strained film's.", "bare_work_function_eV": 4.17}, "fit": "2 cells of ZrSi(111) on 4 of MoSi₂(101), with [11-2] along [010], in 54.0 Å² and 88 atoms; the film is strained by +0.5% and −1.6% in the plane and +0.4% along its normal", "values": {"work_of_separation_J_per_m2": 2.78, "shortest_distance_across_A": 2.26, "contact_potential_eV": -0.95}, "standard_errors": {}, "definitions": {"work_of_separation_J_per_m2": "The energy to part the interface into two relaxed slabs, with the film still strained.", "shortest_distance_across_A": "The shortest distance between an atom of the substrate and one of the film.", "contact_potential_eV": "The film's work function less the substrate's, on the bare faces that join."}, "search": ["the learned potential PET-MAD, with D3's dispersion, relaxed 32 placings, and has a work of separation of 3.17 J/m² for this one", "MoSi₂ ends, before relaxing and in one cell of its face, in Si, Mo at 1.0 Å, Si at 2.0 Å, Si at 3.0 Å", "ZrSi ends, before relaxing and in one cell of its face, in ZrSi, ZrSi at 0.8 Å, ZrSi at 2.7 Å"], "other_endings": [], "bonding": "shortest distance across 2.26 Å (Si–Si, the film's atom first); contacts within 1.17 times their covalent radii and 0.7 Å of both atoms' shortest: Si–Si 5.6 per nm² at 2.26–2.57 Å, Zr–Si 13.0 per nm² at 2.72–3.15 Å, Si–Mo 3.7 per nm² at 2.80–2.84 Å, Zr–Mo 5.6 per nm² at 2.93–3.29 Å", "structure": {"cell_A": [[-6.396, 0.0, 0.0], [0.0, -8.446, 0.0], [0.0, 0.0, 38.4]], "symbols": "Si Mo Si Si Mo Si Si Mo Si Si Mo Si Si Mo Si Si Mo Si Si Mo Si Si Mo Si Si Mo Si Si Mo Si Si Mo Si Si Mo Si Si Mo Si Si Mo Si Si Mo Si Si Mo Si Si Zr Zr Si Si Zr Zr Si Si Zr Zr Si Si Zr Zr Si Si Zr Zr Si Si Zr Zr Si Si Zr Zr Si Si Zr Zr Si Si Zr Zr Si Si Zr Zr Si", "substrate_atoms": 48, "positions_from_the_learned_potential_A": [[-3.2, -1.15, 7.48], [-3.2, -3.58, 8.37], [-1.6, -1.81, 9.28], [-1.6, -4.22, 10.25], [-3.2, -2.43, 11.27], [-1.6, -0.62, 12.24], [-1.6, -3.01, 13.22], [-3.19, -1.2, 14.21], [-3.17, -3.65, 15.22], [-1.64, -1.78, 16.2], [-4.79, -4.22, 17.09], [-3.26, -2.48, 18.11], [-1.6, -5.37, 7.48], [-1.6, -7.8, 8.37], [-6.39, -6.04, 9.28], [-6.4, -8.44, 10.25], [-1.6, -6.65, 11.27], [-6.4, -4.85, 12.24], [-6.4, -7.23, 13.22], [-1.61, -5.42, 14.21], [-1.65, -7.85, 15.2], [-0.06, -6.01, 16.09], [-3.24, -8.42, 17.24], [-1.47, -6.72, 18.16], [-6.4, -1.15, 7.48], [-6.39, -3.58, 8.37], [-4.8, -1.81, 9.28], [-4.8, -4.22, 10.25], [-0.0, -2.43, 11.27], [-4.8, -0.62, 12.24], [-4.8, -3.01, 13.22], [-0.0, -1.22, 14.18], [-0.0, -3.62, 15.2], [-4.74, -1.78, 16.11], [-1.56, -4.22, 17.21], [-6.27, -2.38, 17.87], [-4.8, -5.37, 7.48], [-4.8, -7.8, 8.37], [-3.2, -6.04, 9.28], [-3.2, -8.44, 10.25], [-4.8, -6.65, 11.27], [-3.2, -4.85, 12.24], [-3.2, -7.23, 13.22], [-4.79, -5.43, 14.2], [-4.77, -7.84, 15.19], [-3.17, -6.02, 16.23], [-0.01, -0.01, 16.98], [-5.0, -6.57, 17.91], [-6.22, -0.61, 30.92], [-4.2, -7.34, 30.55], [-1.02, -6.52, 30.06], [-5.3, -4.8, 30.15], [-5.21, -6.48, 28.25], [-6.3, -0.56, 28.1], [-6.32, -3.92, 27.56], [-1.04, -6.41, 27.37], [-4.09, -3.92, 25.7], [-5.19, -6.43, 25.52], [-2.04, -5.57, 24.98], [-6.33, -3.86, 24.81], [-6.2, -5.57, 23.08], [-4.12, -3.85, 22.91], [-4.13, -7.22, 22.44], [-2.04, -5.48, 22.25], [-5.15, -2.93, 20.37], [-6.2, -5.46, 20.26], [-6.27, -0.41, 19.84], [-4.0, -7.38, 19.76], [-3.02, -4.84, 30.92], [-1.0, -3.11, 30.55], [-4.22, -2.3, 30.06], [-2.1, -0.58, 30.15], [-2.01, -2.26, 28.25], [-3.1, -4.78, 28.1], [-3.12, -8.14, 27.56], [-4.24, -2.19, 27.37], [-0.9, -8.15, 25.7], [-1.99, -2.2, 25.52], [-5.24, -1.35, 24.98], [-3.13, -8.08, 24.81], [-3.01, -1.37, 23.17], [-0.89, -8.09, 22.99], [-0.94, -3.01, 22.4], [-5.25, -1.3, 22.25], [-1.86, -7.22, 20.63], [-3.03, -1.28, 20.53], [-3.12, -4.73, 19.83], [-1.15, -2.97, 19.67]], "relaxed_positions_A": [[-3.2, -1.15, 7.48], [-3.2, -3.58, 8.37], [-1.6, -1.81, 9.28], [-1.6, -4.22, 10.25], [-3.2, -2.43, 11.27], [-1.6, -0.62, 12.24], [-1.6, -3.03, 13.22], [-3.19, -1.22, 14.22], [-3.18, -3.67, 15.24], [-1.64, -1.84, 16.21], [-4.82, -4.28, 17.11], [-3.27, -2.53, 18.15], [-1.6, -5.37, 7.48], [-1.6, -7.8, 8.37], [-6.39, -6.04, 9.28], [-6.4, -8.44, 10.25], [-1.6, -6.65, 11.27], [-6.4, -4.85, 12.24], [-6.4, -7.25, 13.22], [-1.62, -5.44, 14.21], [-1.65, -7.88, 15.21], [-0.06, -6.06, 16.09], [-3.25, -8.46, 17.25], [-1.47, -6.78, 18.17], [-6.4, -1.15, 7.48], [-6.39, -3.58, 8.37], [-4.8, -1.81, 9.28], [-4.8, -4.22, 10.25], [-0.0, -2.43, 11.27], [-4.8, -0.62, 12.24], [-4.8, -3.03, 13.22], [-0.01, -1.23, 14.18], [0.0, -3.64, 15.21], [-4.74, -1.82, 16.13], [-1.53, -4.28, 17.25], [-6.27, -2.39, 17.88], [-4.8, -5.37, 7.48], [-4.8, -7.8, 8.37], [-3.2, -6.04, 9.28], [-3.2, -8.44, 10.25], [-4.8, -6.65, 11.27], [-3.2, -4.85, 12.24], [-3.2, -7.24, 13.22], [-4.79, -5.44, 14.21], [-4.78, -7.87, 15.2], [-3.18, -6.06, 16.24], [-0.02, -0.06, 16.99], [-5.03, -6.64, 17.91], [-6.17, -0.59, 30.97], [-4.16, -7.31, 30.6], [-0.97, -6.49, 30.1], [-5.26, -4.78, 30.2], [-5.16, -6.46, 28.29], [-6.26, -0.53, 28.15], [-6.28, -3.9, 27.61], [-1.0, -6.39, 27.42], [-4.05, -3.9, 25.74], [-5.15, -6.4, 25.57], [-1.99, -5.55, 25.03], [-6.29, -3.83, 24.86], [-6.16, -5.56, 23.13], [-4.09, -3.85, 22.95], [-4.12, -7.23, 22.48], [-2.01, -5.49, 22.29], [-5.11, -2.96, 20.39], [-6.19, -5.5, 20.29], [-6.24, -0.42, 19.89], [-3.99, -7.39, 19.78], [-2.97, -4.81, 30.97], [-0.96, -3.09, 30.6], [-4.17, -2.27, 30.1], [-2.06, -0.55, 30.2], [-1.96, -2.23, 28.29], [-3.06, -4.76, 28.15], [-3.08, -8.12, 27.61], [-4.19, -2.16, 27.42], [-0.85, -8.12, 25.74], [-1.95, -2.18, 25.57], [-5.19, -1.33, 25.03], [-3.09, -8.05, 24.86], [-2.97, -1.36, 23.21], [-0.85, -8.07, 23.04], [-0.93, -3.01, 22.43], [-5.22, -1.32, 22.28], [-1.84, -7.25, 20.67], [-3.01, -1.3, 20.55], [-3.09, -4.75, 19.88], [-1.13, -2.99, 19.7]], "largest_force_eV_per_A": 0.032}, "run_times": ["structure search with the learned potential PET-MAD and D3 (88 atoms): 200 s on 16 vCPUs (AMD EPYC).", "r²SCAN+rVV10 relaxation of a slab in our DFT code, 3 runs (40 to 88 atoms): 28 to 100 s each on 16 vCPUs (AMD EPYC).", "r²SCAN+rVV10 single point of a slab in our DFT code, 3 runs (40 to 88 atoms): 21 to 92 s each on 16 vCPUs (AMD EPYC)."]}